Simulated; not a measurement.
{"material": "amorphous Si₁₄Ge₅Se₈₁", "family": "infrared chalcogenide glasses", "design": {"base": "Se", "second": "Ge", "second_percent": 5, "third": "Si", "third_percent": 14, "fourth": null, "fourth_percent": 0}, "nominal_atomic_percent": {"Ge": 5.0, "Se": 81.0, "Si": 14.0}, "method": "One cell of this glass, which learned potentials quenched from the melt and DFT then relaxed. One cell's values scatter about the glass's. The melts were cooled under a load, which was chosen to bring six trial glasses near their measured densities. So fast a quench leaves more disorder than a real glass has, and the composition may really crystallise or unmix. VASP then calculated the cells in r²SCAN+rVV10 at one k-point, without spin. A cell counts as relaxed if no force is over 0.15 eV/Å. A learned potential proposes how the ions follow a strain or a field, and directions in which it slides are pinned. That can leave one cell's modulus a fifth too high. The moduli are Voigt's averages, an upper bound. Neighbours are counted within 0.4 Å of the sum of their covalent radii but not across four-membered rings, and their means are over the atoms. The mean bond length averages each kind of bond's median. The formation energy is from the elements' crystals and molecules, whose runs had their own cutoff and k-meshes, with no correction. The electrons' responses are plain r²SCAN's. The spectrum is of independent electrons on a finer mesh, with the empty bands raised by HSE06's shift. Tauc's line is fitted where α is 100,000 to 400,000 per cm. The index is at 1550 nm, from that spectrum alone. The index leaves out the defects' absorption, below the Tauc gap or under 0.25 eV in r²SCAN. A nearly gapless cell's index can be a fifth from the others'.", "check_against_measurements": {"summary": "Against measurements on chalcogenide films and glasses, this method's mean error, and its root-mean-square error in a change, were: density 3% low and 4% (32 cases, and 1 with no value); Young's modulus 14% low and 20% (32 cases); index 7% high and 11% (18 cases); dielectric constant κ 4% high and 24% (8 cases, and 2 with no value); Tauc gap 22% low and 29% (27 cases). Over amorphous materials of all sorts, they were 1% high and 2% for 50 bond lengths, and 1% high and 13% for 53 coordination numbers. Between like materials the Tauc gap did no better than predicting no change. There were too few cases to judge dielectric constant κ. No formation energy or thermal conductivity was compared.", "properties": {"density": {"bar": "met", "least_change_taken_as_resolved": "10%"}, "Young's modulus": {"bar": "missed, with an error in a change of 20%, against a bar of 13% and 44% for predicting no change", "least_change_taken_as_resolved": "22%"}, "refractive index": {"bar": "missed, with an error in a change of 11%, against a bar of 3.5% and 22% for predicting no change", "least_change_taken_as_resolved": "13%"}, "mean bond length": {"bar": "missed, with an error in a change of 2.7% among films, against a bar of 2% and 22% for predicting no change", "least_change_taken_as_resolved": "4%"}, "mean coordination number": {"bar": "missed, with an error in a change of 13% (15% among films), against a bar of 10% and 69% for predicting no change", "least_change_taken_as_resolved": "17%"}}, "failed": {"Tauc gap, between like materials": "an error in a change of 29%, against a bar of 9% and 24% for predicting no change"}}, "atoms_in_the_cell": {"Ge": 5, "Se": 81, "Si": 14}, "density_g_per_cm3": 3.909, "youngs_modulus_gpa": 12.586, "mean_coordination": 2.38, "mean_bond_length_angstrom": 2.333, "formation_energy_ev_per_atom": -0.164, "static_dielectric_constant": 7.378, "refractive_index": 2.414, "tauc_gap_ev": 1.631, "bulk_modulus_gpa": 11.256, "shear_modulus_gpa": 4.79, "electronic_dielectric_constant": 5.876, "hse06_gap_between_levels_at_gamma_ev": 1.733, "failures": [], "structure_from_the_learned_potential": {"cubic_cell_side_angstrom": 14.465, "positions_angstrom": {"Ge": [[4.267, 3.62, 6.611], [12.753, 13.027, 4.633], [13.826, 9.708, 5.304], [9.48, 5.275, 1.56], [8.065, 9.973, 9.967]], "Se": [[11.524, 11.257, 13.69], [0.631, 1.059, 3.151], [2.93, 9.521, 4.833], [7.706, 10.795, 6.578], [11.522, 5.709, 10.914], [11.432, 11.879, 10.068], [5.088, 0.164, 6.49], [2.228, 2.751, 3.555], [10.211, 3.392, 12.95], [11.956, 8.396, 5.944], [3.575, 13.351, 10.576], [11.376, 5.632, 2.98], [6.59, 6.771, 13.201], [13.415, 4.352, 10.115], [2.909, 5.409, 5.77], [6.584, 1.217, 9.449], [9.998, 7.029, 0.043], [5.649, 3.222, 4.718], [8.353, 3.758, 11.511], [9.441, 8.97, 11.632], [9.349, 3.08, 0.614], [3.235, 13.476, 1.292], [1.617, 3.601, 8.706], [0.002, 3.155, 11.77], [14.362, 11.321, 7.002], [0.335, 10.13, 10.496], [0.85, 11.361, 2.328], [0.334, 13.296, 5.747], [4.561, 10.104, 13.899], [11.028, 6.39, 8.795], [8.931, 5.179, 6.13], [1.798, 13.063, 12.067], [14.043, 13.444, 0.37], [2.644, 4.849, 10.494], [2.411, 12.577, 8.638], [7.861, 14.009, 4.159], [13.073, 8.785, 11.439], [1.962, 5.82, 1.672], [4.267, 14.087, 4.323], [13.652, 4.97, 6.166], [7.644, 12.311, 10.101], [9.134, 8.39, 3.92], [6.741, 10.821, 14.164], [4.161, 11.638, 7.393], [1.665, 7.389, 13.008], [13.245, 11.022, 3.259], [6.206, 7.377, 5.541], [9.092, 9.418, 7.911], [13.495, 8.316, 1.164], [0.94, 7.232, 8.546], [13.246, 5.122, 14.233], [13.492, 1.003, 11.684], [4.794, 5.409, 13.872], [3.818, 9.34, 7.051], [10.039, 0.63, 10.443], [3.385, 1.506, 7.362], [9.566, 12.585, 13.318], [9.593, 11.439, 2.517], [6.521, 12.86, 0.924], [1.713, 10.745, 12.312], [5.084, 0.718, 12.659], [7.443, 0.494, 13.075], [6.457, 6.915, 10.864], [13.585, 2.568, 6.343], [3.994, 8.73, 1.3], [5.966, 10.606, 3.628], [1.05, 8.178, 4.712], [5.234, 3.136, 10.018], [5.512, 2.009, 1.584], [5.762, 4.537, 8.254], [12.699, 0.743, 13.839], [11.943, 2.026, 7.851], [2.096, 1.92, 14.22], [10.026, 3.348, 4.998], [5.857, 9.109, 10.309], [7.373, 5.376, 2.595], [12.398, 8.383, 8.299], [9.903, 1.687, 6.546], [3.128, 6.85, 9.387], [10.896, 12.363, 5.921], [11.617, 0.099, 3.227]], "Si": [[7.3, 9.287, 4.937], [4.076, 0.881, 0.254], [8.063, 1.54, 11.114], [9.958, 13.162, 3.987], [11.342, 10.261, 11.664], [1.168, 5.357, 7.247], [1.308, 0.239, 1.124], [0.365, 6.672, 0.275], [3.251, 6.929, 0.148], [12.019, 6.601, 1.003], [4.326, 1.789, 3.547], [8.02, 6.472, 4.483], [7.46, 12.157, 2.855], [9.647, 12.924, 11.018]]}}, "structure_relaxed_by_dft": {"cubic_cell_side_angstrom": 14.484, "positions_angstrom": {"Ge": [[4.273, 3.605, 6.678], [12.814, 13.046, 4.632], [13.795, 9.676, 5.286], [9.441, 5.273, 1.526], [8.074, 9.999, 9.945]], "Se": [[11.572, 11.22, 13.681], [0.659, 1.075, 3.144], [2.893, 9.568, 4.888], [7.704, 10.827, 6.562], [11.488, 5.834, 10.944], [11.457, 11.893, 10.068], [5.119, 0.185, 6.497], [2.261, 2.757, 3.571], [10.255, 3.314, 12.969], [11.872, 8.455, 5.959], [3.56, 13.269, 10.636], [11.331, 5.647, 2.949], [6.62, 6.842, 13.217], [13.347, 4.384, 10.222], [2.928, 5.402, 5.814], [6.545, 1.155, 9.544], [9.988, 6.995, 14.454], [5.664, 3.222, 4.768], [8.436, 3.752, 11.501], [9.428, 9.009, 11.633], [9.283, 3.08, 0.582], [3.274, 13.488, 1.339], [1.599, 3.608, 8.719], [0.003, 3.191, 11.835], [14.336, 11.287, 6.99], [0.361, 10.179, 10.538], [0.84, 11.256, 2.293], [0.404, 13.233, 5.736], [4.536, 10.231, 13.883], [11.129, 6.466, 8.8], [8.986, 5.201, 6.106], [1.762, 13.077, 12.13], [14.094, 13.441, 0.348], [2.56, 4.895, 10.512], [2.388, 12.609, 8.665], [7.894, 14.041, 4.175], [13.105, 8.777, 11.368], [1.991, 5.864, 1.643], [4.263, 14.11, 4.342], [13.683, 4.987, 6.136], [7.652, 12.336, 10.152], [9.08, 8.387, 3.883], [6.737, 10.907, 14.115], [4.141, 11.643, 7.426], [1.628, 7.417, 13.004], [13.242, 10.998, 3.24], [6.186, 7.387, 5.558], [9.166, 9.533, 7.895], [13.476, 8.314, 1.178], [0.964, 7.285, 8.542], [13.269, 5.12, 14.265], [13.55, 1.023, 11.703], [4.813, 5.466, 13.834], [3.798, 9.354, 7.093], [10.078, 0.624, 10.464], [3.404, 1.495, 7.414], [9.635, 12.588, 13.337], [9.592, 11.425, 2.571], [6.579, 12.897, 0.931], [1.587, 10.77, 12.463], [5.169, 0.622, 12.705], [7.534, 0.496, 13.134], [6.516, 6.916, 10.87], [13.596, 2.594, 6.292], [3.991, 8.791, 1.225], [5.95, 10.633, 3.62], [1.04, 8.179, 4.697], [5.239, 3.096, 10.08], [5.55, 2.015, 1.599], [5.811, 4.483, 8.314], [12.726, 0.693, 13.846], [11.976, 2.118, 7.855], [2.153, 1.882, 14.232], [9.944, 3.287, 4.976], [5.877, 9.088, 10.243], [7.356, 5.314, 2.623], [12.42, 8.538, 8.307], [9.912, 1.699, 6.593], [3.14, 6.86, 9.392], [10.962, 12.376, 5.938], [11.651, 0.077, 3.209]], "Si": [[7.275, 9.302, 4.939], [4.139, 0.853, 0.267], [8.098, 1.525, 11.144], [9.991, 13.175, 4.01], [11.362, 10.253, 11.644], [1.168, 5.372, 7.269], [1.343, 0.227, 1.128], [0.355, 6.689, 0.273], [3.253, 6.971, 0.096], [12.003, 6.599, 0.978], [4.354, 1.794, 3.566], [7.99, 6.466, 4.491], [7.467, 12.173, 2.888], [9.679, 12.937, 11.038]]}}, "run_times": ["melt and quench on a learned NEP in LAMMPS, and an anneal on PET-MAD-S 1.6, 6 runs (100 atoms): 1,259 to 1,301 s each on 4 vCPUs (AMD EPYC).", "r²SCAN+rVV10 relaxation in VASP, 6 runs (100 atoms): 382 to 1,409 s each on 16 vCPUs (AMD EPYC, Intel Xeon).", "r²SCAN response to a field in VASP, 4 runs (100 atoms): 1,431 to 2,053 s each on 16 vCPUs (AMD EPYC, Intel Xeon).", "r²SCAN+rVV10 force constants in VASP, 4 runs (100 atoms): 406 to 841 s each on 16 vCPUs (AMD EPYC, Intel Xeon).", "r²SCAN+rVV10 elastic constants in VASP, 6 runs (100 atoms): 771 to 1,273 s each on 16 vCPUs (AMD EPYC, Intel Xeon).", "HSE06 levels in VASP, 4 runs (100 atoms): 177 to 357 s each on 16 vCPUs (AMD EPYC).", "r²SCAN optical spectrum in VASP, 4 runs (100 atoms): 474 to 854 s each on 16 vCPUs (AMD EPYC)."]}